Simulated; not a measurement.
{"fragment": "Mo(HCl)(NH2)Cl2", "formula": "MoH3NCl3", "face": "β-Mo₂N(001)", "about": "Part of a network of reactions for the thermal atomic layer deposition of Mo2N on itself. The slab was cut from the crystal at rev-vdW-DF2's lattice (a = 4.244, c = 7.987 Å), and is 10.3 Å thick, with its lowest 67% of atoms held and Mo and N outermost. In rev-vdW-DF2 it had the lowest surface energy of 12 endings with the film's own formula, of 8 low-index faces that aren't polar, each in its smallest cell. In rev-vdW-DF2's tests of this slab with Cl, CO and an adatom, a finer k-mesh than the energies' moved an energy of adsorption by up to 0.03 eV (1.3%), a wider cell (where the site was the same) by 0.01 eV (0.4%), and more held layers by 0.01 eV (0.6%), where the percentages are of those energies' mean size. In rev-vdW-DF2 3.5% of the bulk crystal's phonon modes are imaginary, down to 125i cm⁻¹, so it may distort, though this slab didn't. By that functional's static energies this ending would take up more N wherever the film is stable, so a lone fragment here binds to a face that would probably be partly covered. Vibrations are taken on a rigid slab, so by the reduced mass the stretch of a bond to one of its N, other than H's, can be a quarter or more too low. The film is taken to be this form of the crystal, though it may grow in another, or be amorphous.", "method": "Plane-wave PAW DFT. rev-vdW-DF2 made the structures and vibrations, from starts that learned potentials proposed, and r²SCAN+rVV10, optB88-vdW and RPBE are single points on those structures. optB88-vdW is close kin to rev-vdW-DF2, so their agreement shows little, and RPBE has no dispersion, so it binds large fragments too weakly. A star marks what is adsorbed. Each fragment is alone in its cell on a clean face, where a film that grows is crowded and rough. Energies are electronic, with no zero-point energy unless they say so. The slab is Mo72N36, with its lowest 72 atoms held, in a cell of 1.08 nm² by 27.5 Å, with a dipole correction. Its k-mesh is 2×2 shifted for structures and 3×3 shifted for energies, which are extrapolated from a Gaussian smearing of 0.2 eV. Each energy had a search for lower electronic states. rev-vdW-DF2's also tested for a magnet, and the other methods have spin only where it found one. Free molecules and solids were relaxed in rev-vdW-DF2 too, in cells and meshes of their own, and each method has one cutoff for them and the slab. Atoms count as bonded within 1.22 times the sum of their covalent radii plus 0.1 Å, and hollows of different stacking aren't told apart. Wavenumbers are with the slab held still, so by the reduced mass the stretch of a bond to one of its atoms is too low, by up to about half where that atom is much the lighter.", "search": "The learned potential PET-MAD relaxed 112 starts, which were made by docking it at random sites. It then tried 96 changes to the lowest. Another learned potential relaxed 144 more starts. DFT relaxed 5 of the proposed structures.", "known_errors": ["Against 9 binding energies of H, O and small molecules on Ru, Rh and Ir, derived from measurements, the mean absolute error was 0.33 eV (29% of the mean size) in rev-vdW-DF2, 0.49 (43%) in r²SCAN+rVV10, 0.33 (29%) in optB88-vdW and 0.29 (25%) in RPBE. In rev-vdW-DF2, all of them were too strong. RPBE's error is mostly that of NH₃ and two alkanes, which it binds too weakly or not at all. In rev-vdW-DF2, 7 differences between them of over 0.2 eV (0.61 on average) were 25% off, and 100% had the right sign. So rev-vdW-DF2 missed our pass mark (0.2 eV and 25%, with differences under 50% off and 85% right in sign). Trends between faces are barely tested. No measured case had a halogen, a precursor or a large ligand, or was on Mo or a compound.", "In all 26 whole reactions that were checked against tabulated enthalpies (of metal halides, carbonyls and RuO₄), all four methods put the way from the gaseous precursor to the film too far uphill, by a mean 1.6 to 1.9 eV a molecule (47% to 57% of the mean size). Their spread doesn't show this error, and how it's shared among the steps is unknown.", "A random 75 early fragments were searched again, about three times as hard and from another seed. In rev-vdW-DF2 that found a state over 0.1 eV lower (3% of a mean formation energy) in 6 of them, by at most 0.8 eV. The larger ones among them had had about 50 to 65 starts on PET-MAD, where later ones have 112."], "first_starts_that_became_something_else_on_PET-MAD": {"Mo(NH2)Cl3* + H*": 64, "Mo(NH3)Cl2* + Cl*": 10, "Mo(NH2)Cl2* + Cl* + H*": 9, "Mo(HCl)(NH2)Cl* + Cl*": 4, "others": 10}, "formation_energy_eV": {"reaction": "Mo(solid) + 3 HCl(g) + NH3(g) → Mo(HCl)(NH2)Cl2* + 1.5 H2(g)", "rev-vdW-DF2": -4.36, "r²SCAN+rVV10": -4.82, "optB88-vdW": -4.64, "RPBE": -2.52, "range": "2.30 eV, 56% of their mean size (0.46 eV without RPBE)", "signs": "agree"}, "in_rev-vdW-DF2": {"bonded": "Mo to 4 Mo; Cl to 1 Mo (×2); N to 1 Mo", "bonds_to_the_slab_Å": {"Mo1–Mo(s)": [2.31, 2.83, 2.83, 3.08], "Cl4–Mo(s)": [2.49], "Cl5–Mo(s)": [2.46], "N6–Mo(s)": [2.13]}, "own_bonds_Å": {"Mo1–Cl2": 2.63, "Cl2–H3": 1.31, "Mo1–Cl4": 2.46, "Mo1–Cl5": 2.79, "Mo1–N6": 2.11, "N6–H7": 1.03, "N6–H8": 1.03}, "bader_charge_e": -0.82, "bader_charges_e": {"Mo1": 0.84, "Cl2": -0.28, "H3": 0.31, "Cl4": -0.61, "Cl5": -0.62, "N6": -1.17, "H7": 0.35, "H8": 0.37}, "work_function_eV": {"clean": 4.15, "with_it": 3.76}, "d_band_centre_of_the_bonded_atoms_when_clean_eV": -0.3, "largest_move_of_a_slab_atom_Å": 0.32, "wavenumbers_cm-1": "37 67 89 99 115 126 141 157 179 210 213 220 235 267 393 420 518 637 736 760 1477 2677 3325 3410", "poses_and_their_eV_above_it_on_the_structures_mesh": [["Mo to 4 Mo; Cl to 1 Mo (×2); N to 1 Mo", 0.0], ["Mo to 4 Mo; Cl to 1 Mo (×2); N to 1 Mo", 0.02], ["Mo to 3 Mo and 1 N; Cl to 1 Mo (×2); N to 1 Mo", 0.38]], "structure_Å": "Mo1 0.00 0.00 1.62; Cl2 0.79 0.91 3.96; H3 1.73 0.01 4.11; Cl4 1.56 -1.81 2.22; Cl5 -1.98 -1.86 2.24; N6 -1.63 1.31 1.91; H7 -1.47 2.25 2.27; H8 -2.41 0.88 2.43; Mo(s) 1.10 1.13 -0.07; Mo(s) -1.78 -1.72 -0.21; Mo(s) -1.77 1.21 -0.21; Mo(s) 1.16 -1.78 -0.24"}, "doubts": ["Some of these results are doubtful; see the notes after them."], "notes_on_the_results": {"doubts": ["In DFT 2 of its 5 starts didn't stay whole, and the lowest of those became Mo(HCl)(NH2)Cl* + Cl*, so this minimum may be a high and short-lived one, whose energy is no guide to how strongly the face binds it."]}, "run_times": ["a search for a fragment's poses with the learned potential PET-MAD (116 atoms): 1,516 s on 16 vCPUs (Intel Xeon).", "relaxations with a learned potential, and not DFT (116 atoms): 38 s on one shared H100.", "rev-vdW-DF2 relaxation of a slab, 6 runs (108 to 116 atoms): 56 to 943 s each on 16 vCPUs (AMD EPYC, Intel Xeon).", "rev-vdW-DF2 single point on a slab, with a search for lower electronic states, 3 runs (108 to 116 atoms): 31 to 2,251 s each on 16 vCPUs (AMD EPYC, Intel Xeon).", "r²SCAN+rVV10 single point on a slab, with a search for lower electronic states, 2 runs (108 to 116 atoms): 224 to 227 s each on 16 vCPUs (AMD EPYC).", "optB88-vdW single point on a slab, with a search for lower electronic states, 2 runs (108 to 116 atoms): 95 to 100 s each on 16 vCPUs (AMD EPYC, Intel Xeon).", "RPBE single point on a slab, with a search for lower electronic states, 2 runs (108 to 116 atoms): 122 to 152 s each on 16 vCPUs (Intel Xeon).", "rev-vdW-DF2 force constants of an adsorbate by finite differences in the DFT code, 2 runs (116 atoms): 451 to 1,185 s each on 16 vCPUs (AMD EPYC, Intel Xeon)."]}